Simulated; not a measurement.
{"formula": "TlAlSiO4", "space_group": "Pnma", "property": "Seebeck coefficient against doping and temperature", "of": {"carriers": "electrons"}, "method": {"name": "Boltzmann equation at a constant relaxation time, on r²SCAN's bands with spin–orbit coupling", "program": "The DFT code and BoltzTraP2 26.3.1", "known_error": "In our only tests with gaps over 1 eV in r²SCAN, on three oxides and TiCoSb, whose gaps reach 2.2 eV, it fell short of all 14 measured coefficients, typically by a third. Our checks add no k-points between the lines that a note describes, so a value can occasionally be off by several times what they show, above all where many bands cross near an edge, as in a supercell."}, "notes": ["Each mass is that of one parabolic band with as many electrons and the same conductivity or Seebeck coefficient.", "The values without an axis are for grains of all orientations side by side.", "While one sign of carrier conducts, the coefficient depends on how the relaxation time changes with energy, and not on its length. The second set of values has scattering in proportion to the density of states, which in doped crystals missed measurements by more, nearly always falling short, and sometimes had the wrong sign.", "The highest power factor is sought among the dopings of 10¹⁷ to 10²¹ per cm³ that give the coefficient the carriers' own sign, and leave the Fermi level within 0.5 eV of the gap.", "Doping only moves the Fermi level in the static crystal's bands, which is crude at 10²¹ per cm³. Phonon drag and polarons are left out, and whether the crystal can be so doped or so heated isn't calculated.", "The remaining notes are on the crystal's structure and ground state.", "The gap in r²SCAN is typically 20 to 30% too narrow, by our tests.", "With spin–orbit coupling a gap in r²SCAN is usually too narrow, so it needn't be nearer the real one than the gap without."], "caution": "Some of these results are doubtful; see the notes after them.", "structure": {"cell": {"a": 8.198, "b": 5.408, "c": 9.51}, "sites": [["Tl", "4c", 0.009, 0.25, 0.1834], ["Al", "4c", 0.3079, 0.25, 0.9124], ["Si", "4c", 0.2087, 0.25, 0.5731], ["O", "4c", 0.0148, 0.25, 0.562], ["O", "4c", 0.269, 0.25, 0.734], ["O", "8d", 0.2146, 0.5075, 0.9932]], "relaxed_in": "r²SCAN", "starting_structure": "a measured one from the Crystallography Open Database"}, "values": {"net_doping_per_cm3": [1e+18, 1e+19, 1e+20, 1e+21], "seebeck_coefficient_microvolt_per_K": {"300 K": [-420, -228, -77, null], "600 K": [-511, -315, -138, null], "900 K": [-565, -368, -182, null]}, "seebeck_coefficient_with_scattering_by_density_of_states_microvolt_per_K": {"300 K": [-374, -186, -49, null], "600 K": [-462, -267, -96, null], "900 K": [-512, -315, -132, null]}, "seebeck_coefficient_by_axis_microvolt_per_K": {"a": {"300 K": [-421, -228, -78, null], "600 K": [-512, -316, -138, null], "900 K": [-566, -369, -182, null]}, "b": {"300 K": [-420, -228, -77, null], "600 K": [-511, -315, -138, null], "900 K": [-566, -368, -182, null]}, "c": {"300 K": [-420, -228, -77, null], "600 K": [-511, -315, -137, null], "900 K": [-564, -367, -181, null]}}, "conductivity_over_relaxation_time_1e18_per_ohm_m_s": {"300 K": [0.049, 0.49, 4.6, null], "600 K": [0.047, 0.47, 4.5, null], "900 K": [0.045, 0.45, 4.3, null]}, "conductivity_over_relaxation_time_by_axis_1e18_per_ohm_m_s": {"a": {"300 K": [0.062, 0.62, 5.9, null], "600 K": [0.059, 0.59, 5.7, null], "900 K": [0.057, 0.57, 5.5, null]}, "b": {"300 K": [0.041, 0.41, 3.9, null], "600 K": [0.04, 0.39, 3.8, null], "900 K": [0.038, 0.38, 3.6, null]}, "c": {"300 K": [0.044, 0.44, 4.1, null], "600 K": [0.042, 0.42, 4.0, null], "900 K": [0.04, 0.4, 3.8, null]}}, "fermi_level_above_the_conduction_band_bottom_eV": {"300 K": [-0.06, 0.01, 0.13, null], "600 K": [-0.18, -0.05, 0.11, null], "900 K": [-0.32, -0.13, 0.08, null]}, "conductivity_mass_in_electron_masses": {"300 K": [0.57, 0.58, 0.61, null], "600 K": [0.6, 0.6, 0.63, null], "900 K": [0.63, 0.63, 0.66, null]}, "seebeck_mass_in_electron_masses": {"300 K": [0.57, 0.57, 0.58, null], "600 K": [0.57, 0.58, 0.58, null], "900 K": [0.58, 0.58, 0.59, null]}, "highest_power_factor_over_relaxation_time_1e10_W_per_m_K2_s": {"300 K": 3.1, "600 K": 8.5, "900 K": 15}, "doping_at_that_power_factor_per_cm3": {"300 K": 4e+19, "600 K": 1e+20, "900 K": 2e+20}, "seebeck_coefficient_at_that_power_factor_microvolt_per_K": {"300 K": -133, "600 K": -135, "900 K": -144}, "gap_of_these_bands_eV": 3.73}, "ground_state": {"method": "r²SCAN", "program": "dft", "energy_above_hull_meV_per_atom": 0, "magnetic_order": "none"}, "notes_on_the_results": {"notes": ["The bands have a gap of 3.73 eV, against a gap of 3.95 eV without spin–orbit coupling.", "Within 0.3 eV of their bottom, the conduction bands have minima at Γ (one valley).", "The sums count the calculated bands' states within 1.2 eV of the band edges, with BoltzTraP2's limit on the Fermi function's argument (fd._FD_XMAX) set to 60. For the second set, our script finds the mean squared velocity at each energy in bins of 0.005 meV, on up to eight randomly shifted k-meshes.", "BoltzTraP2 interpolated the bands from 519 k-points that symmetry leaves distinct, and misses further points near the edges by about 1 meV. The crystal's lattice planes lie up to 9.5 Å apart, so each k-point near a band edge was put on a line of 12 across the zone, at right angles to those planes. As a check, the sums were repeated with lines of half as many, and with a Fourier series that is smoother from one line to the next, each time with other random shifts. That changes the given tables of Seebeck coefficients and conductivities by 5% or less, with a coefficient's size taken as at least 86 μV/K and at most 500.", "A null Seebeck coefficient at one doping is where the Fermi level would lie over 0.5 eV beyond the gap, which wasn't calculated.", "The remaining notes are on the crystal's structure and ground state.", "The crystal's relaxation began in space group P2_1/c with 28 atoms in the primitive cell, and ended within 0.03 Å of the higher symmetry of space group Pnma.", "Learned potentials relaxed some other structures of this formula and put them higher, and DFT didn't calculate them, so one may still be lower."]}, "run_times": {"this_property": ["r²SCAN+SOC single point with band energies, 3 runs (28 atoms, 24 k-points): from 31 s (bands at 32 k-points) to 75 s (bands at 137 k-points) on 16 vCPUs (AMD EPYC), summing to 2.3 min.", "r²SCAN+SOC single point with band energies, 2 runs (28 atoms, 24 k-points): 89 s (bands at 174 k-points) and 2.2 min (bands at 173 k-points) on 16 vCPUs (Intel Xeon).", "BoltzTraP2, band interpolation and Boltzmann transport, 3 runs (28 atoms, 20 bands): from 15 s to 17 s (both of those: 519 irreducible k-points) on 4 vCPUs (AMD EPYC), summing to 48 s.", "BoltzTraP2, band interpolation and search for valleys (28 atoms, 20 bands, 178 irreducible k-points): 3 s on 4 vCPUs (Intel Xeon).", "Together these used 99 vCPU-minutes."]}}